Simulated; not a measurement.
{"formula": "BaAu10In2", "space_group": "Fmmm", "property": "Mössbauer parameters", "of": {"nucleus": "197Au"}, "method": {"name": "r²SCAN", "program": "dft", "known_error": "Those of linear gold(I) were 11 to 38% too small, and those of square-planar gold(III) up to 1.9 mm/s off, most of all where the measured one is near zero."}, "notes": ["Spin–orbit coupling is left out, which can move the gradients at and beside Au and In. In our tests it moved some heavy elements' by next to nothing, and Bi's in Bi₂Se₃ by over half."], "structure": {"cell": {"a": 5.763, "b": 12.529, "c": 14.835}, "sites": [["Ba", "4a", 0, 0, 0], ["Au", "8e", 0.25, 0.25, 0], ["Au", "16m", 0, 0.1105, 0.3898], ["Au", "16m", 0, 0.1762, 0.1701], ["In", "8d", 0.25, 0, 0.25]], "relaxed_in": "r²SCAN", "starting_structure": "a guess, made by putting other elements into a known structure and scaling its cell"}, "values": {"sites": {"Au1": {"isomer_shift_mm_per_s": null, "quadrupole_splitting_mm_per_s": 2.9, "Vzz_1e21_V_per_m2": 26.4, "asymmetry": 0.46, "Vzz_axis": "at 70° to its shortest bond (to Au)"}, "Au2": {"isomer_shift_mm_per_s": null, "quadrupole_splitting_mm_per_s": -2.15, "Vzz_1e21_V_per_m2": -20.3, "asymmetry": 0.04, "Vzz_axis": "at 20° to its shortest bond (to Au)"}, "Au3": {"isomer_shift_mm_per_s": null, "quadrupole_splitting_mm_per_s": -1.46, "Vzz_1e21_V_per_m2": -12.5, "asymmetry": 0.78, "Vzz_axis": "at 19° to its shortest bond (to Au)"}}}, "ground_state": {"method": "r²SCAN", "program": "dft", "energy_above_hull_meV_per_atom": 60, "magnetic_order": "none"}, "notes_on_the_results": {"notes": ["The parameters are for atoms at rest. Velocities are for the γ ray of 77.3 keV. The splitting has the sign of eQVzz, for the ground level's tabulated quadrupole moment Q of +547 mb (Stone, IAEA, INDC(NDS)-0833, 2021). A site's number counts its element's sites in the structure's order.", "At Au1 the isomer shift comes out as +0.59 mm/s.", "At Au2 the isomer shift comes out as +1.57 mm/s.", "At Au3 the isomer shift comes out as +1.54 mm/s.", "By Löwdin's projections in the DFT code, Au1's d orbitals hold 9.74 electrons, and dxy + dx²−y² − (dxz + dyz)/2 − dz² is −0.01, with z along the axis of Vzz; Au2's d orbitals hold 9.73 electrons, and dxy + dx²−y² − (dxz + dyz)/2 − dz² is +0.04, with z along the axis of Vzz; Au3's d orbitals hold 9.76 electrons, and dxy + dx²−y² − (dxz + dyz)/2 − dz² is +0.05, with z along the axis of Vzz. These counts move charge from anions to cations, so they compare only between sites with like neighbours, and to about 0.03 electron. A positive imbalance makes Vzz more positive, but uneven p orbitals, which aren't counted, often outweigh it.", "The isomer shift is against a source in Pt, from the density at the nucleus by a straight line that is fitted to the measured shifts of 12 sites. It misses those by nearly a fifth of their range, so the shift isn't given as a value."]}, "run_times": {"this_property": ["r²SCAN single point with electric field gradients (13 atoms, 864 k-points): 2.6 min on 4 vCPUs (Intel Xeon).", "r²SCAN single point with electric field gradients on a coarser k-mesh as a check (13 atoms, 320 k-points): 68 s on 4 vCPUs (Intel Xeon).", "r²SCAN single point (13 atoms, 320 k-points): 29 s on 16 vCPUs (Intel Xeon).", "Together these used 23 vCPU-minutes."]}}